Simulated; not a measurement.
{"formula": "AgSn(SO4)2", "space_group": "R-3", "property": "Mössbauer parameters", "of": {"nucleus": "119Sn"}, "method": {"name": "r²SCAN", "program": "dft", "known_error": "In our tests its isomer shifts missed 27 measured ones by 0.12 mm/s on average, and its splittings were typically a quarter off, and too large for tin(II)."}, "notes": ["The parameters are for atoms at rest. Velocities are for the γ ray of 23.87 keV. The splitting has the sign of eQVzz, for the excited level's tabulated quadrupole moment Q of −132 mb (Stone, IAEA, INDC(NDS)-0833, 2021).", "The hyperfine field rests on the calculated magnetic order, leaves out its orbital and dipolar parts, and isn't given as a value. At Sb in Pd₂MnSb it was 15% too large (Phys. Rev. C 13, OSTI 7362589).", "The isomer shift is against CaSnO₃ or SnO₂, from the density at the nucleus by a straight line that is fitted to the measured shifts of 27 sites. How well it ranks similar crystals hasn't been tested.", "Spin–orbit coupling is left out, which can move the gradients at and beside Sn. In our tests it moved some heavy elements' by next to nothing, and Bi's in Bi₂Se₃ by over half.", "The gradients are those of the magnetic state, whose order, uneven filling of the orbitals or slight distortion can give a site a gradient or an asymmetry that the structure's symmetry forbids.", "The remaining notes are on the crystal's structure and ground state.", "r²SCAN can choose the wrong magnetic order, or give one to a crystal that really has none."], "caution": "The crystal's structure or ground state is in some doubt; see the notes after the results.", "structure": {"cell": {"a": 4.923, "c": 21.672}, "sites": [["Ag", "3a", 0, 0, 0], ["Sn", "3b", 0, 0, 0.5], ["S", "6c", 0, 0, 0.2529], ["O", "6c", 0, 0, 0.3197], ["O", "18f", 0.0093, 0.2897, 0.7714]], "relaxed_in": "r²SCAN", "starting_structure": "a calculated one from the Alexandria database"}, "values": {"sites": {"Sn": {"isomer_shift_mm_per_s": 2.6, "quadrupole_splitting_mm_per_s": 0.15, "Vzz_1e21_V_per_m2": -1.77, "asymmetry": 0, "Vzz_axis": "along c", "contact_hyperfine_field_T": null}}}, "ground_state": {"method": "r²SCAN", "program": "dft", "energy_above_hull_meV_per_atom": 108, "magnetic_order": "antiferromagnetic"}, "notes_on_the_results": {"notes": ["At Sn the calculation gives a contact hyperfine field of size 903.3 T.", "By Löwdin's projections, Sn's valence shell holds 1.38 s and 1.19 p electrons, of which the p orbital along the axis of Vzz holds 0.41 electrons, and the two across it 0.39 each on average. These counts move charge from anions to cations, so they compare only between sites with like neighbours, and to about 0.03 electron. In our tests an imbalance of under 0.2 electron followed the gradient poorly. In a few test crystals an s electron was worth about +3.6 mm/s of shift, and a p electron −0.4.", "The remaining notes are on the crystal's structure and ground state.", "In r²SCAN, a gap as narrow as this crystal's is often half the real one, or less."]}, "run_times": {"this_property": ["r²SCAN single point with electric field gradients (24 atoms, 128 k-points, spin-polarised): 15 s on 16 vCPUs (AMD EPYC).", "r²SCAN single point (24 atoms, 128 k-points, spin-polarised): 19 s on 16 vCPUs (AMD EPYC).", "Together these used 9.1 vCPU-minutes."]}}